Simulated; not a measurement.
{"formula": "MgScZrS4", "space_group": "Imma", "property": "plasma frequency and Fermi velocity", "method": {"name": "r²SCAN", "program": "The DFT code and BoltzTraP2 26.3.1", "known_error": "In our tests on 28 metals, its plasma frequencies missed the measured ones by 13% in the median and were mostly too high, most of all in the magnets Fe and FeSn, at 1.7 and 2.6 times the measured."}, "notes": ["BoltzTraP2 interpolated the bands from 125 irreducible k-points. The sums over the Fermi surface are at 300 K, without spin–orbit coupling. The plasma frequency is Drude's, unscreened. All electrons are taken to have one mean free path λ, which isn't calculated. Correlations that make electrons heavier are left out."], "values": {"plasma_frequency_eV": 2.76, "rms_fermi_velocity_1e5_m_per_s": 4.17, "resistivity_times_mean_free_path_1e-16_ohm_m2": 27.8, "lowest_plasma_frequency_eV": 2.18, "highest_plasma_frequency_eV": 3.45, "resistivity_times_mean_free_path_along_best_axis_1e-16_ohm_m2": 18.9, "resistivity_times_mean_free_path_along_worst_axis_1e-16_ohm_m2": 41.5}, "structure": {"cell": {"a": 7.399, "b": 7.638, "c": 10.718}, "sites": [["Mg", "4e", 0, 0.25, 0.6262], ["Sc", "4a", 0, 0, 0], ["Zr", "4c", 0.25, 0.25, 0.25], ["S", "8h", 0, 0.0101, 0.2423], ["S", "8i", 0.2368, 0.25, 0.0083]], "relaxed_in": "r²SCAN", "starting_structure": "a calculated one from the Alexandria database"}, "ground_state": {"method": "r²SCAN", "program": "dft", "energy_above_hull_meV_per_atom": 47, "magnetic_order": "none"}, "notes_on_the_results": {"notes": ["The plasma frequency is 3.45 eV along a, 2.48 along c and 2.18 along b, with a root mean square of 2.76. On their own k-mesh, these sums have 0.36 states per eV and atom at the Fermi level.", "The resistivity times λ is 18.9 × 10⁻¹⁶ Ω m² along a, 32.3 along c and 41.5 along b, with a harmonic mean of 27.8."]}, "run_times": {"this_property": ["r²SCAN single point with band energies, 3 runs (14 atoms, 144 k-points): from 9 s (bands at 54 k-points) to 27 s (bands at 320 k-points) on 16 vCPUs (AMD EPYC), summing to 48 s.", "BoltzTraP2, band interpolation and Boltzmann transport, 2 runs (14 atoms, 4 bands): 3 s (125 irreducible k-points) and 4 s (54 irreducible k-points) on 4 vCPUs (AMD EPYC).", "Together these used 13 vCPU-minutes."]}}